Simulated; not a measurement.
{"material": "amorphous Sc₀.₈Hf₀.₂O₀.₉₇N₀.₄₂ on 4H-SiC", "family": "amorphous insulators on GaN and silicon carbide", "design": {"channel": "4H-SiC", "host": "Sc", "guest": "Hf", "share": 0.2, "nitrogen": 0.3}, "what": "one periodic stack of amorphous Sc₀.₈Hf₀.₂O₀.₉₇N₀.₄₂ and 4H-SiC(0001), with two interfaces", "formula": "Hf9Sc36C120H24N22O51Si120", "method": "Quenched from the melt with the learned potential PET-MAD, and partly relaxed in r²SCAN with the channel's inner planes held. The barriers use this stack's line-up, HSE06 edges for the channel, and dielectric-dependent PBE0 edges for the vibrating glass. The channel is two mirrored halves, whose backs are capped with hydrogen and face each other across a gap.", "check_against_measurements": {"summary": "Barriers for holes were compared with 18 photoemission values from three groups, mostly of simple oxides on GaN. A change of insulator within one group's values was 0.63 eV off, against 1.03 eV for predicting no change, but among the metal oxides alone it was hardly better than predicting no change. Barriers for electrons failed the same check (1.6 eV off, no better than no change), and oxynitrides, the interface's own dipole and the other properties are unchecked.", "properties": {"barrier for holes": {"bar": "missed, with an error in a change of 0.63 eV, where 0.5 was allowed and predicting no change gives 1.03", "least_change_taken_as_resolved": "0.65 eV"}}, "failed": {"barrier for electrons": "an error in a change of 1.63 eV, against a bar of 0.50 and 1.60 for predicting no change"}}, "known_limit": "Against 12 measured cases on GaN and SiC, ten of this method's conduction edges were within about 0.8 eV, as often high as low. MgO's was about 3 eV too low, and that of an oxide of Al and Ti 1.5 eV too high. So a change in the barrier for electrons between insulators was no better than predicting none.", "caveats": ["By our own rule, a cell is partly crystallised if its cations' strongest Bragg peak is over half a perfect crystal's. Glassy ones have 0.15 to 0.4 of it, and some lie between.", "The hybrid's gaps of these glasses can miss those of real films by about 2 eV either way. Silica's is 9.9 eV against a measured 8.9 (Afanas'ev and Stesmans, 2000), and MgO's barriers on GaN are 2.3 eV for holes and 0.1 for electrons, against a measured 1.2 and 2.8 (Supardan and colleagues, 2019)."], "quench_ps": 13.8, "partly_crystallised": false, "strongest_bragg_peak_of_the_cations": 0.25, "barriers_ev": {"electrons": 0.275, "holes": 0.663}, "r2scan_gap_at_one_k_point_ev": 1.609, "largest_force_left_ev_angstrom": 0.123, "structure_from_learned_potential": {"lattice_angstrom": [[9.228, 5.328, 0.0], [-9.228, 5.328, 0.0], [0.0, 0.0, 46.384]], "sites_fractional": [["Si", 0.9991, 0.4994, 0.5913], ["Si", 0.1655, 0.8345, 0.5888], ["Si", 0.998, 0.9997, 0.592], ["Si", 0.165, 0.3343, 0.5912], ["Si", 0.3321, 0.6667, 0.5912], ["Si", 0.3296, 0.1667, 0.5917], ["Si", 0.4977, 0.4988, 0.5902], ["Si", 0.6665, 0.8365, 0.5913], ["Si", 0.5029, 0.0021, 0.59], ["Si", 0.6667, 0.334, 0.5913], ["Si", 0.831, 0.6662, 0.5901], ["Si", 0.8316, 0.1679, 0.5922], ["C", 0.1657, 0.667, 0.5771], ["C", 0.3341, 0.0019, 0.5776], ["C", 0.1638, 0.1663, 0.5778], ["C", 0.3323, 0.5001, 0.5773], ["C", 0.5, 0.8336, 0.5772], ["C", 0.4978, 0.3322, 0.5777], ["C", 0.6648, 0.6679, 0.5779], ["C", 0.8327, 0.0009, 0.5781], ["C", 0.6668, 0.1682, 0.5771], ["C", 0.8331, 0.5013, 0.5772], ["C", 0.9977, 0.8335, 0.5772], ["C", 0.9988, 0.3331, 0.5776], ["Si", 0.1663, 0.6664, 0.5365], ["Si", 0.3338, 0.0008, 0.5365], ["Si", 0.1659, 0.1666, 0.5369], ["Si", 0.333, 0.4998, 0.5366], ["Si", 0.5003, 0.8333, 0.5366], ["Si", 0.4993, 0.3328, 0.5368], ["Si", 0.6662, 0.667, 0.5366], ["Si", 0.8333, 0.0004, 0.537], ["Si", 0.667, 0.1671, 0.5366], ["Si", 0.8335, 0.5002, 0.5366], ["Si", 0.9993, 0.8332, 0.5364], ["Si", 0.9996, 0.333, 0.5369], ["C", 0.1667, 0.5, 0.5231], ["C", 0.3333, 0.8333, 0.5231], ["C", 0.1667, 1.0, 0.5231], ["C", 0.3333, 0.3333, 0.5231], ["C", 0.5, 0.6667, 0.5231], ["C", 0.5, 0.1667, 0.5231], ["C", 0.6667, 0.5, 0.5231], ["C", 0.8333, 0.8333, 0.5231], ["C", 0.6667, 1.0, 0.5231], ["C", 0.8333, 0.3333, 0.5231], ["C", 0.0, 0.6667, 0.5231], ["C", 0.0, 0.1667, 0.5231], ["Si", 0.1667, 0.5, 0.4822], ["Si", 0.3333, 0.8333, 0.4822], ["Si", 0.1667, 1.0, 0.4822], ["Si", 0.3333, 0.3333, 0.4822], ["Si", 0.5, 0.6667, 0.4822], ["Si", 0.5, 0.1667, 0.4822], ["Si", 0.6667, 0.5, 0.4822], ["Si", 0.8333, 0.8333, 0.4822], ["Si", 0.6667, 1.0, 0.4822], ["Si", 0.8333, 0.3333, 0.4822], ["Si", 0.0, 0.6667, 0.4822], ["Si", 0.0, 0.1667, 0.4822], ["C", 0.1667, 0.6667, 0.4686], ["C", 0.3333, 0.0, 0.4686], ["C", 0.1667, 0.1667, 0.4686], ["C", 0.3333, 0.5, 0.4686], ["C", 0.5, 0.8333, 0.4686], ["C", 0.5, 0.3333, 0.4686], ["C", 0.6667, 0.6667, 0.4686], ["C", 0.8333, 0.0, 0.4686], ["C", 0.6667, 0.1667, 0.4686], ["C", 0.8333, 0.5, 0.4686], ["C", 0.0, 0.8333, 0.4686], ["C", 0.0, 0.3333, 0.4686], ["Si", 0.1667, 0.6667, 0.428], ["Si", 0.3333, 0.0, 0.428], ["Si", 0.1667, 0.1667, 0.428], ["Si", 0.3333, 0.5, 0.428], ["Si", 0.5, 0.8333, 0.428], ["Si", 0.5, 0.3333, 0.428], ["Si", 0.6667, 0.6667, 0.428], ["Si", 0.8333, 0.0, 0.428], ["Si", 0.6667, 0.1667, 0.428], ["Si", 0.8333, 0.5, 0.428], ["Si", 0.0, 0.8333, 0.428], ["Si", 0.0, 0.3333, 0.428], ["C", 1.0, 0.5, 0.4145], ["C", 0.1667, 0.8333, 0.4145], ["C", 0.0, 0.0, 0.4145], ["C", 0.1667, 0.3333, 0.4145], ["C", 0.3333, 0.6667, 0.4145], ["C", 0.3333, 0.1667, 0.4145], ["C", 0.5, 0.5, 0.4145], ["C", 0.6667, 0.8333, 0.4145], ["C", 0.5, 1.0, 0.4145], ["C", 0.6667, 0.3333, 0.4145], ["C", 0.8333, 0.6667, 0.4145], ["C", 0.8333, 0.1667, 0.4145], ["Si", 1.0, 0.5, 0.3737], ["Si", 0.1667, 0.8333, 0.3737], ["Si", 0.0, 0.0, 0.3737], ["Si", 0.1667, 0.3333, 0.3737], ["Si", 0.3333, 0.6667, 0.3737], ["Si", 0.3333, 0.1667, 0.3737], ["Si", 0.5, 0.5, 0.3737], ["Si", 0.6667, 0.8333, 0.3737], ["Si", 0.5, 1.0, 0.3737], ["Si", 0.6667, 0.3333, 0.3737], ["Si", 0.8333, 0.6667, 0.3737], ["Si", 0.8333, 0.1667, 0.3737], ["C", 0.1667, 0.6667, 0.3601], ["C", 0.3333, 0.0, 0.3601], ["C", 0.1667, 0.1667, 0.3601], ["C", 0.3333, 0.5, 0.3601], ["C", 0.5, 0.8333, 0.3601], ["C", 0.5, 0.3333, 0.3601], ["C", 0.6667, 0.6667, 0.3601], ["C", 0.8333, 0.0, 0.3601], ["C", 0.6667, 0.1667, 0.3601], ["C", 0.8333, 0.5, 0.3601], ["C", 0.0, 0.8333, 0.3601], ["C", 0.0, 0.3333, 0.3601], ["H", 0.1667, 0.6667, 0.337], ["H", 0.3333, 0.0, 0.337], ["H", 0.1667, 0.1667, 0.337], ["H", 0.3333, 0.5, 0.337], ["H", 0.5, 0.8333, 0.337], ["H", 0.5, 0.3333, 0.337], ["H", 0.6667, 0.6667, 0.337], ["H", 0.8333, 0.0, 0.337], ["H", 0.6667, 0.1667, 0.337], ["H", 0.8333, 0.5, 0.337], ["H", 0.0, 0.8333, 0.337], ["H", 0.0, 0.3333, 0.337], ["Si", 0.0014, 0.5048, 0.0014], ["Si", 0.1711, 0.844, 0.9998], ["Si", 0.0043, 0.0099, 0.9992], ["Si", 0.1682, 0.3424, 0.9975], ["Si", 0.3392, 0.6779, 0.9982], ["Si", 0.3337, 0.1737, 0.999], ["Si", 0.5002, 0.5009, 0.9999], ["Si", 0.6694, 0.8415, 0.9991], ["Si", 0.5008, 0.007, 0.9996], ["Si", 0.6622, 0.3351, 0.0005], ["Si", 0.834, 0.6711, 0.0076], ["Si", 0.8336, 0.1709, 0.9973], ["C", 0.1689, 0.674, 0.0125], ["C", 0.334, 0.0063, 0.0135], ["C", 0.1679, 0.1743, 0.0132], ["C", 0.3362, 0.5078, 0.0124], ["C", 0.503, 0.84, 0.0135], ["C", 0.5002, 0.3373, 0.0141], ["C", 0.6669, 0.671, 0.0129], ["C", 0.8361, 0.0058, 0.0125], ["C", 0.6687, 0.1722, 0.0131], ["C", 0.8324, 0.5026, 0.0139], ["C", 0.0017, 0.8396, 0.0128], ["C", 1.0, 0.3378, 0.013], ["Si", 0.1682, 0.6681, 0.054], ["Si", 0.3337, 0.001, 0.0541], ["Si", 0.1668, 0.1687, 0.0537], ["Si", 0.3333, 0.5009, 0.0536], ["Si", 0.5004, 0.8345, 0.054], ["Si", 0.4992, 0.3331, 0.0545], ["Si", 0.6657, 0.6673, 0.0549], ["Si", 0.834, 0.0021, 0.0536], ["Si", 0.667, 0.1672, 0.0539], ["Si", 0.8329, 0.4993, 0.0553], ["Si", 0.0011, 0.8354, 0.055], ["Si", 0.0002, 0.3334, 0.0538], ["C", 0.1667, 0.5, 0.0677], ["C", 0.3333, 0.8333, 0.0677], ["C", 0.1667, 1.0, 0.0677], ["C", 0.3333, 0.3333, 0.0677], ["C", 0.5, 0.6667, 0.0677], ["C", 0.5, 0.1667, 0.0677], ["C", 0.6667, 0.5, 0.0677], ["C", 0.8333, 0.8333, 0.0677], ["C", 0.6667, 1.0, 0.0677], ["C", 0.8333, 0.3333, 0.0677], ["C", 0.0, 0.6667, 0.0677], ["C", 0.0, 0.1667, 0.0677], ["Si", 0.1667, 0.5, 0.1086], ["Si", 0.3333, 0.8333, 0.1086], ["Si", 0.1667, 1.0, 0.1086], ["Si", 0.3333, 0.3333, 0.1086], ["Si", 0.5, 0.6667, 0.1086], ["Si", 0.5, 0.1667, 0.1086], ["Si", 0.6667, 0.5, 0.1086], ["Si", 0.8333, 0.8333, 0.1086], ["Si", 0.6667, 1.0, 0.1086], ["Si", 0.8333, 0.3333, 0.1086], ["Si", 0.0, 0.6667, 0.1086], ["Si", 0.0, 0.1667, 0.1086], ["C", 0.1667, 0.6667, 0.1222], ["C", 0.3333, 0.0, 0.1222], ["C", 0.1667, 0.1667, 0.1222], ["C", 0.3333, 0.5, 0.1222], ["C", 0.5, 0.8333, 0.1222], ["C", 0.5, 0.3333, 0.1222], ["C", 0.6667, 0.6667, 0.1222], ["C", 0.8333, 0.0, 0.1222], ["C", 0.6667, 0.1667, 0.1222], ["C", 0.8333, 0.5, 0.1222], ["C", 0.0, 0.8333, 0.1222], ["C", 0.0, 0.3333, 0.1222], ["Si", 0.1667, 0.6667, 0.1629], ["Si", 0.3333, 0.0, 0.1629], ["Si", 0.1667, 0.1667, 0.1629], ["Si", 0.3333, 0.5, 0.1629], ["Si", 0.5, 0.8333, 0.1629], ["Si", 0.5, 0.3333, 0.1629], ["Si", 0.6667, 0.6667, 0.1629], ["Si", 0.8333, 0.0, 0.1629], ["Si", 0.6667, 0.1667, 0.1629], ["Si", 0.8333, 0.5, 0.1629], ["Si", 0.0, 0.8333, 0.1629], ["Si", 0.0, 0.3333, 0.1629], ["C", 1.0, 0.5, 0.1763], ["C", 0.1667, 0.8333, 0.1763], ["C", 0.0, 0.0, 0.1763], ["C", 0.1667, 0.3333, 0.1763], ["C", 0.3333, 0.6667, 0.1763], ["C", 0.3333, 0.1667, 0.1763], ["C", 0.5, 0.5, 0.1763], ["C", 0.6667, 0.8333, 0.1763], ["C", 0.5, 1.0, 0.1763], ["C", 0.6667, 0.3333, 0.1763], ["C", 0.8333, 0.6667, 0.1763], ["C", 0.8333, 0.1667, 0.1763], ["Si", 1.0, 0.5, 0.2171], ["Si", 0.1667, 0.8333, 0.2171], ["Si", 0.0, 0.0, 0.2171], ["Si", 0.1667, 0.3333, 0.2171], ["Si", 0.3333, 0.6667, 0.2171], ["Si", 0.3333, 0.1667, 0.2171], ["Si", 0.5, 0.5, 0.2171], ["Si", 0.6667, 0.8333, 0.2171], ["Si", 0.5, 1.0, 0.2171], ["Si", 0.6667, 0.3333, 0.2171], ["Si", 0.8333, 0.6667, 0.2171], ["Si", 0.8333, 0.1667, 0.2171], ["C", 0.1667, 0.6667, 0.2307], ["C", 0.3333, 0.0, 0.2307], ["C", 0.1667, 0.1667, 0.2307], ["C", 0.3333, 0.5, 0.2307], ["C", 0.5, 0.8333, 0.2307], ["C", 0.5, 0.3333, 0.2307], ["C", 0.6667, 0.6667, 0.2307], ["C", 0.8333, 0.0, 0.2307], ["C", 0.6667, 0.1667, 0.2307], ["C", 0.8333, 0.5, 0.2307], ["C", 0.0, 0.8333, 0.2307], ["C", 0.0, 0.3333, 0.2307], ["H", 0.1667, 0.6667, 0.2538], ["H", 0.3333, 0.0, 0.2538], ["H", 0.1667, 0.1667, 0.2538], ["H", 0.3333, 0.5, 0.2538], ["H", 0.5, 0.8333, 0.2538], ["H", 0.5, 0.3333, 0.2538], ["H", 0.6667, 0.6667, 0.2538], ["H", 0.8333, 0.0, 0.2538], ["H", 0.6667, 0.1667, 0.2538], ["H", 0.8333, 0.5, 0.2538], ["H", 0.0, 0.8333, 0.2538], ["H", 0.0, 0.3333, 0.2538], ["O", 0.1816, 0.6053, 0.8183], ["Hf", 0.3313, 0.8462, 0.6506], ["Sc", 0.318, 0.3244, 0.6544], ["Hf", 0.1667, 0.6186, 0.8647], ["N", 0.6619, 0.5911, 0.7415], ["O", 0.9949, 0.9857, 0.6272], ["O", 0.8851, 0.3259, 0.8002], ["O", 0.4984, 0.3452, 0.6792], ["O", 0.6582, 0.6608, 0.6752], ["O", 0.9005, 0.7835, 0.8796], ["Sc", 0.1635, 0.0116, 0.6582], ["Sc", 0.1979, 0.0316, 0.937], ["Sc", 0.274, 0.4437, 0.8256], ["N", 0.3393, 0.1785, 0.9626], ["N", 0.3421, 0.499, 0.6775], ["N", 0.1676, 0.3538, 0.9607], ["O", 0.1475, 0.7143, 0.7332], ["O", 0.8275, 0.0045, 0.6804], ["O", 0.6692, 0.8412, 0.6279], ["Hf", 0.6497, 0.4027, 0.7569], ["N", 0.9643, 0.0112, 0.8217], ["O", 0.3718, 0.1446, 0.9057], ["O", 0.1916, 0.4497, 0.8651], ["O", 0.592, 0.1732, 0.8534], ["O", 0.988, 0.5145, 0.9658], ["Sc", 0.8325, 0.7053, 0.7713], ["O", 0.47, 0.7901, 0.7431], ["O", 0.7799, 0.072, 0.7495], ["N", 0.0006, 0.4965, 0.6282], ["N", 0.3424, 0.6927, 0.9607], ["N", 0.8168, 0.1652, 0.6288], ["Hf", 0.6729, 0.0177, 0.6573], ["Sc", 0.829, 0.343, 0.9442], ["O", 0.5048, 0.4952, 0.9645], ["N", 0.0811, 0.1148, 0.9025], ["Sc", 0.3355, 0.8061, 0.7129], ["O", 0.3607, 0.4789, 0.7428], ["N", 0.3545, 0.8216, 0.8582], ["Sc", 0.1783, 0.0665, 0.8118], ["O", 0.0173, 0.7174, 0.7834], ["O", 0.8332, 0.3578, 0.9019], ["N", 0.0897, 0.6612, 0.9039], ["O", 0.8426, 0.4367, 0.7396], ["Sc", 0.5441, 0.5602, 0.8866], ["O", 0.4472, 0.599, 0.8027], ["Sc", 0.4888, 0.4867, 0.7103], ["Sc", 0.8733, 0.2816, 0.7578], ["Hf", 0.9565, 0.9853, 0.8689], ["O", 0.9532, 0.5612, 0.8512], ["O", 0.6394, 0.2086, 0.7699], ["Hf", 0.1688, 0.5, 0.6568], ["O", 0.4902, 0.8392, 0.676], ["N", 0.1089, 0.023, 0.7637], ["O", 0.2427, 0.2764, 0.7984], ["O", 0.5061, 0.994, 0.6257], ["O", 0.4515, 0.2895, 0.7351], ["O", 0.6794, 0.5058, 0.9052], ["Sc", 0.7323, 0.9077, 0.8233], ["Sc", 0.0026, 0.6757, 0.6504], ["Sc", 0.6671, 0.1887, 0.8125], ["N", 0.7253, 0.5078, 0.7966], ["Sc", 0.935, 0.0389, 0.7737], ["Sc", 0.2796, 0.2492, 0.8814], ["N", 0.9955, 0.367, 0.6861], ["Sc", 0.521, 0.6573, 0.7621], ["Sc", 0.5856, 0.5528, 0.8235], ["N", 0.4317, 0.422, 0.851], ["O", 0.5002, 0.4982, 0.6266], ["O", 0.4964, 0.7045, 0.9081], ["O", 0.8396, 0.5167, 0.6765], ["N", 0.8375, 0.1754, 0.9601], ["Sc", 0.7287, 0.164, 0.8824], ["Sc", 0.5349, 0.8758, 0.9415], ["O", 0.1757, 0.3453, 0.6267], ["Sc", 0.3619, 0.8194, 0.8144], ["Hf", 0.6608, 0.4881, 0.6535], ["Sc", 0.9977, 0.1856, 0.7001], ["O", 0.8255, 0.6693, 0.6265], ["O", 0.5004, 0.0078, 0.9648], ["Sc", 0.1896, 0.8856, 0.761], ["O", 0.9951, 0.8321, 0.6741], ["N", 0.3226, 0.9881, 0.679], ["Sc", 0.4709, 0.151, 0.7016], ["O", 0.3887, 0.4046, 0.9118], ["O", 0.166, 0.8422, 0.6251], ["Sc", 0.9573, 0.5443, 0.808], ["N", 0.3309, 0.6676, 0.6277], ["O", 0.6643, 0.3456, 0.9647], ["N", 0.7747, 0.0111, 0.8663], ["N", 0.1676, 0.6763, 0.6761], ["Sc", 0.1543, 0.6778, 0.945], ["O", 0.0479, 0.2439, 0.7451], ["O", 0.5544, 0.0016, 0.902], ["Sc", 0.55, 0.8427, 0.8754], ["Sc", 0.4932, 0.6672, 0.6539], ["Sc", 0.4974, 0.3236, 0.9366], ["Sc", 0.3523, 0.5162, 0.943], ["Sc", 0.8353, 0.8449, 0.6572], ["O", 0.4051, 0.9943, 0.7354], ["Sc", 0.0004, 0.5502, 0.7083], ["O", 0.3131, 0.1637, 0.6269], ["O", 0.2938, 0.9505, 0.7992], ["O", 0.6666, 0.8384, 0.9643], ["Sc", 0.5723, 0.9925, 0.7599], ["Sc", 0.2493, 0.2676, 0.7553], ["O", 0.1609, 0.1735, 0.6811], ["Hf", 0.8844, 0.5944, 0.8892], ["O", 0.0207, 0.014, 0.9637], ["O", 0.6297, 0.7234, 0.8505], ["N", 0.676, 0.3485, 0.6276], ["O", 0.6597, 0.1691, 0.6806], ["Hf", 0.8338, 0.3331, 0.6532], ["N", 0.5886, 0.9702, 0.8054], ["O", 0.2366, 0.0723, 0.8541], ["Sc", 0.396, 0.0339, 0.8719], ["O", 0.7469, 0.8255, 0.7825], ["O", 0.1641, 0.8515, 0.9638], ["Sc", 0.0126, 0.1727, 0.9408]]}, "structure_after_r2scan": {"lattice_angstrom": [[9.228, 5.328, 0.0], [-9.228, 5.328, 0.0], [0.0, 0.0, 46.384]], "sites_fractional": [["Si", 0.9995, 0.4964, 0.5914], ["Si", 0.1655, 0.8314, 0.589], ["Si", 0.9981, 0.9968, 0.5918], ["Si", 0.1656, 0.3311, 0.5911], ["Si", 0.3324, 0.6636, 0.5913], ["Si", 0.3298, 0.1638, 0.5914], ["Si", 0.4981, 0.4959, 0.5903], ["Si", 0.6664, 0.8334, 0.5912], ["Si", 0.5025, 0.999, 0.5901], ["Si", 0.6669, 0.3312, 0.5913], ["Si", 0.8315, 0.6634, 0.5903], ["Si", 0.8312, 0.1643, 0.592], ["C", 0.166, 0.6647, 0.5773], ["C", 0.3338, 0.9991, 0.5777], ["C", 0.164, 0.1638, 0.5778], ["C", 0.3328, 0.4974, 0.5773], ["C", 0.5001, 0.8312, 0.5773], ["C", 0.4981, 0.3299, 0.5778], ["C", 0.6651, 0.6653, 0.578], ["C", 0.8329, 0.9981, 0.578], ["C", 0.6663, 0.1654, 0.5771], ["C", 0.8335, 0.4989, 0.5772], ["C", 0.9982, 0.8309, 0.5773], ["C", 0.9992, 0.3302, 0.5777], ["Si", 0.1663, 0.6659, 0.5366], ["Si", 0.3338, 0.0002, 0.5366], ["Si", 0.1658, 0.1661, 0.5369], ["Si", 0.3331, 0.4994, 0.5367], ["Si", 0.5002, 0.8328, 0.5367], ["Si", 0.4994, 0.3324, 0.5368], ["Si", 0.6662, 0.6665, 0.5367], ["Si", 0.8333, 0.9999, 0.537], ["Si", 0.6668, 0.1666, 0.5367], ["Si", 0.8336, 0.4998, 0.5367], ["Si", 0.9994, 0.8326, 0.5365], ["Si", 0.9996, 0.3325, 0.537], ["C", 0.1667, 0.5, 0.5231], ["C", 0.3333, 0.8333, 0.5231], ["C", 0.1667, 1.0, 0.5231], ["C", 0.3333, 0.3333, 0.5231], ["C", 0.5, 0.6667, 0.5231], ["C", 0.5, 0.1667, 0.5231], ["C", 0.6667, 0.5, 0.5231], ["C", 0.8333, 0.8333, 0.5231], ["C", 0.6667, 1.0, 0.5231], ["C", 0.8333, 0.3333, 0.5231], ["C", 0.0, 0.6667, 0.5231], ["C", 0.0, 0.1667, 0.5231], ["Si", 0.1667, 0.5, 0.4822], ["Si", 0.3333, 0.8333, 0.4822], ["Si", 0.1667, 1.0, 0.4822], ["Si", 0.3333, 0.3333, 0.4822], ["Si", 0.5, 0.6667, 0.4822], ["Si", 0.5, 0.1667, 0.4822], ["Si", 0.6667, 0.5, 0.4822], ["Si", 0.8333, 0.8333, 0.4822], ["Si", 0.6667, 1.0, 0.4822], ["Si", 0.8333, 0.3333, 0.4822], ["Si", 0.0, 0.6667, 0.4822], ["Si", 0.0, 0.1667, 0.4822], ["C", 0.1667, 0.6667, 0.4686], ["C", 0.3333, 0.0, 0.4686], ["C", 0.1667, 0.1667, 0.4686], ["C", 0.3333, 0.5, 0.4686], ["C", 0.5, 0.8333, 0.4686], ["C", 0.5, 0.3333, 0.4686], ["C", 0.6667, 0.6667, 0.4686], ["C", 0.8333, 0.0, 0.4686], ["C", 0.6667, 0.1667, 0.4686], ["C", 0.8333, 0.5, 0.4686], ["C", 0.0, 0.8333, 0.4686], ["C", 0.0, 0.3333, 0.4686], ["Si", 0.1667, 0.6667, 0.428], ["Si", 0.3333, 0.0, 0.428], ["Si", 0.1667, 0.1667, 0.428], ["Si", 0.3333, 0.5, 0.428], ["Si", 0.5, 0.8333, 0.428], ["Si", 0.5, 0.3333, 0.428], ["Si", 0.6667, 0.6667, 0.428], ["Si", 0.8333, 0.0, 0.428], ["Si", 0.6667, 0.1667, 0.428], ["Si", 0.8333, 0.5, 0.428], ["Si", 0.0, 0.8333, 0.428], ["Si", 0.0, 0.3333, 0.428], ["C", 1.0, 0.5, 0.4145], ["C", 0.1667, 0.8333, 0.4145], ["C", 0.0, 0.0, 0.4145], ["C", 0.1667, 0.3333, 0.4145], ["C", 0.3333, 0.6667, 0.4145], ["C", 0.3333, 0.1667, 0.4145], ["C", 0.5, 0.5, 0.4145], ["C", 0.6667, 0.8333, 0.4145], ["C", 0.5, 1.0, 0.4145], ["C", 0.6667, 0.3333, 0.4145], ["C", 0.8333, 0.6667, 0.4145], ["C", 0.8333, 0.1667, 0.4145], ["Si", 1.0, 0.5, 0.3737], ["Si", 0.1667, 0.8333, 0.3737], ["Si", 0.0, 0.0, 0.3737], ["Si", 0.1667, 0.3333, 0.3737], ["Si", 0.3333, 0.6667, 0.3737], ["Si", 0.3333, 0.1667, 0.3737], ["Si", 0.5, 0.5, 0.3737], ["Si", 0.6667, 0.8333, 0.3737], ["Si", 0.5, 1.0, 0.3737], ["Si", 0.6667, 0.3333, 0.3737], ["Si", 0.8333, 0.6667, 0.3737], ["Si", 0.8333, 0.1667, 0.3737], ["C", 0.1667, 0.6667, 0.3601], ["C", 0.3333, 0.0, 0.3601], ["C", 0.1667, 0.1667, 0.3601], ["C", 0.3333, 0.5, 0.3601], ["C", 0.5, 0.8333, 0.3601], ["C", 0.5, 0.3333, 0.3601], ["C", 0.6667, 0.6667, 0.3601], ["C", 0.8333, 0.0, 0.3601], ["C", 0.6667, 0.1667, 0.3601], ["C", 0.8333, 0.5, 0.3601], ["C", 0.0, 0.8333, 0.3601], ["C", 0.0, 0.3333, 0.3601], ["H", 0.1667, 0.6667, 0.337], ["H", 0.3333, 0.0, 0.337], ["H", 0.1667, 0.1667, 0.337], ["H", 0.3333, 0.5, 0.337], ["H", 0.5, 0.8333, 0.337], ["H", 0.5, 0.3333, 0.337], ["H", 0.6667, 0.6667, 0.337], ["H", 0.8333, 0.0, 0.337], ["H", 0.6667, 0.1667, 0.337], ["H", 0.8333, 0.5, 0.337], ["H", 0.0, 0.8333, 0.337], ["H", 0.0, 0.3333, 0.337], ["Si", 0.9997, 0.5012, 0.0015], ["Si", 0.1695, 0.8393, 0.9997], ["Si", 0.003, 0.0062, 0.9994], ["Si", 0.167, 0.3382, 0.9973], ["Si", 0.3388, 0.6726, 0.9982], ["Si", 0.3322, 0.1689, 0.999], ["Si", 0.4999, 0.4971, 0.9999], ["Si", 0.6694, 0.8379, 0.9993], ["Si", 0.5001, 0.0022, 0.9993], ["Si", 0.6615, 0.3309, 0.0006], ["Si", 0.8331, 0.6682, 0.0075], ["Si", 0.8333, 0.1678, 0.9973], ["C", 0.1681, 0.6703, 0.0125], ["C", 0.3333, 0.0021, 0.0134], ["C", 0.167, 0.1709, 0.0132], ["C", 0.3355, 0.5036, 0.0125], ["C", 0.5023, 0.8362, 0.0135], ["C", 0.4994, 0.3336, 0.0141], ["C", 0.666, 0.6677, 0.0132], ["C", 0.8355, 0.0026, 0.0128], ["C", 0.6675, 0.1682, 0.0131], ["C", 0.8313, 0.4998, 0.014], ["C", 0.0012, 0.8366, 0.013], ["C", 0.9995, 0.3351, 0.0131], ["Si", 0.1682, 0.6675, 0.0538], ["Si", 0.3336, 0.0002, 0.0539], ["Si", 0.1666, 0.1682, 0.0536], ["Si", 0.3331, 0.5001, 0.0535], ["Si", 0.5003, 0.8339, 0.0539], ["Si", 0.4989, 0.3323, 0.0543], ["Si", 0.6656, 0.6667, 0.0549], ["Si", 0.8338, 0.0016, 0.0536], ["Si", 0.6666, 0.1663, 0.0538], ["Si", 0.8325, 0.4989, 0.0553], ["Si", 0.0009, 0.8347, 0.0549], ["Si", 0.0002, 0.3329, 0.0537], ["C", 0.1667, 0.5, 0.0677], ["C", 0.3333, 0.8333, 0.0677], ["C", 0.1667, 1.0, 0.0677], ["C", 0.3333, 0.3333, 0.0677], ["C", 0.5, 0.6667, 0.0677], ["C", 0.5, 0.1667, 0.0677], ["C", 0.6667, 0.5, 0.0677], ["C", 0.8333, 0.8333, 0.0677], ["C", 0.6667, 1.0, 0.0677], ["C", 0.8333, 0.3333, 0.0677], ["C", 0.0, 0.6667, 0.0677], ["C", 0.0, 0.1667, 0.0677], ["Si", 0.1667, 0.5, 0.1086], ["Si", 0.3333, 0.8333, 0.1086], ["Si", 0.1667, 1.0, 0.1086], ["Si", 0.3333, 0.3333, 0.1086], ["Si", 0.5, 0.6667, 0.1086], ["Si", 0.5, 0.1667, 0.1086], ["Si", 0.6667, 0.5, 0.1086], ["Si", 0.8333, 0.8333, 0.1086], ["Si", 0.6667, 1.0, 0.1086], ["Si", 0.8333, 0.3333, 0.1086], ["Si", 0.0, 0.6667, 0.1086], ["Si", 0.0, 0.1667, 0.1086], ["C", 0.1667, 0.6667, 0.1222], ["C", 0.3333, 0.0, 0.1222], ["C", 0.1667, 0.1667, 0.1222], ["C", 0.3333, 0.5, 0.1222], ["C", 0.5, 0.8333, 0.1222], ["C", 0.5, 0.3333, 0.1222], ["C", 0.6667, 0.6667, 0.1222], ["C", 0.8333, 0.0, 0.1222], ["C", 0.6667, 0.1667, 0.1222], ["C", 0.8333, 0.5, 0.1222], ["C", 0.0, 0.8333, 0.1222], ["C", 0.0, 0.3333, 0.1222], ["Si", 0.1667, 0.6667, 0.1629], ["Si", 0.3333, 0.0, 0.1629], ["Si", 0.1667, 0.1667, 0.1629], ["Si", 0.3333, 0.5, 0.1629], ["Si", 0.5, 0.8333, 0.1629], ["Si", 0.5, 0.3333, 0.1629], ["Si", 0.6667, 0.6667, 0.1629], ["Si", 0.8333, 0.0, 0.1629], ["Si", 0.6667, 0.1667, 0.1629], ["Si", 0.8333, 0.5, 0.1629], ["Si", 0.0, 0.8333, 0.1629], ["Si", 0.0, 0.3333, 0.1629], ["C", 1.0, 0.5, 0.1763], ["C", 0.1667, 0.8333, 0.1763], ["C", 0.0, 0.0, 0.1763], ["C", 0.1667, 0.3333, 0.1763], ["C", 0.3333, 0.6667, 0.1763], ["C", 0.3333, 0.1667, 0.1763], ["C", 0.5, 0.5, 0.1763], ["C", 0.6667, 0.8333, 0.1763], ["C", 0.5, 1.0, 0.1763], ["C", 0.6667, 0.3333, 0.1763], ["C", 0.8333, 0.6667, 0.1763], ["C", 0.8333, 0.1667, 0.1763], ["Si", 1.0, 0.5, 0.2171], ["Si", 0.1667, 0.8333, 0.2171], ["Si", 0.0, 0.0, 0.2171], ["Si", 0.1667, 0.3333, 0.2171], ["Si", 0.3333, 0.6667, 0.2171], ["Si", 0.3333, 0.1667, 0.2171], ["Si", 0.5, 0.5, 0.2171], ["Si", 0.6667, 0.8333, 0.2171], ["Si", 0.5, 1.0, 0.2171], ["Si", 0.6667, 0.3333, 0.2171], ["Si", 0.8333, 0.6667, 0.2171], ["Si", 0.8333, 0.1667, 0.2171], ["C", 0.1667, 0.6667, 0.2307], ["C", 0.3333, 0.0, 0.2307], ["C", 0.1667, 0.1667, 0.2307], ["C", 0.3333, 0.5, 0.2307], ["C", 0.5, 0.8333, 0.2307], ["C", 0.5, 0.3333, 0.2307], ["C", 0.6667, 0.6667, 0.2307], ["C", 0.8333, 0.0, 0.2307], ["C", 0.6667, 0.1667, 0.2307], ["C", 0.8333, 0.5, 0.2307], ["C", 0.0, 0.8333, 0.2307], ["C", 0.0, 0.3333, 0.2307], ["H", 0.1667, 0.6667, 0.2538], ["H", 0.3333, 0.0, 0.2538], ["H", 0.1667, 0.1667, 0.2538], ["H", 0.3333, 0.5, 0.2538], ["H", 0.5, 0.8333, 0.2538], ["H", 0.5, 0.3333, 0.2538], ["H", 0.6667, 0.6667, 0.2538], ["H", 0.8333, 0.0, 0.2538], ["H", 0.6667, 0.1667, 0.2538], ["H", 0.8333, 0.5, 0.2538], ["H", 0.0, 0.8333, 0.2538], ["H", 0.0, 0.3333, 0.2538], ["O", 0.1833, 0.579, 0.8189], ["Hf", 0.3319, 0.8406, 0.6508], ["Sc", 0.3199, 0.3179, 0.6542], ["Hf", 0.1677, 0.5949, 0.8646], ["N", 0.6622, 0.5691, 0.7418], ["O", 0.9943, 0.9815, 0.6271], ["O", 0.8858, 0.2982, 0.8003], ["O", 0.4988, 0.3359, 0.6794], ["O", 0.6597, 0.6552, 0.6754], ["O", 0.905, 0.7644, 0.8809], ["Sc", 0.1631, 0.0054, 0.6574], ["Sc", 0.194, 0.0218, 0.9371], ["Sc", 0.2762, 0.4216, 0.8255], ["N", 0.3354, 0.1702, 0.9628], ["N", 0.3437, 0.4929, 0.678], ["N", 0.1674, 0.3465, 0.9606], ["O", 0.1485, 0.6912, 0.7341], ["O", 0.8275, 0.9973, 0.6802], ["O", 0.6682, 0.8355, 0.6278], ["Hf", 0.6493, 0.379, 0.7568], ["N", 0.9646, 0.9908, 0.8221], ["O", 0.3718, 0.1272, 0.9064], ["O", 0.1994, 0.4302, 0.8659], ["O", 0.5899, 0.1476, 0.8534], ["O", 0.9846, 0.5092, 0.966], ["Sc", 0.834, 0.6805, 0.7713], ["O", 0.467, 0.7657, 0.7443], ["O", 0.777, 0.046, 0.7509], ["N", 0.0006, 0.491, 0.6284], ["N", 0.3426, 0.6827, 0.9607], ["N", 0.8152, 0.1582, 0.6287], ["Hf", 0.6724, 0.0097, 0.6572], ["Sc", 0.8293, 0.338, 0.9436], ["O", 0.5046, 0.4888, 0.9646], ["N", 0.0828, 0.0997, 0.9033], ["Sc", 0.3351, 0.7826, 0.713], ["O", 0.3605, 0.4577, 0.7442], ["N", 0.3538, 0.7992, 0.8587], ["Sc", 0.1776, 0.0431, 0.812], ["O", 0.0189, 0.6934, 0.784], ["O", 0.8348, 0.3357, 0.9014], ["N", 0.0889, 0.6335, 0.9042], ["O", 0.8421, 0.4141, 0.7402], ["Sc", 0.5485, 0.5416, 0.887], ["O", 0.4497, 0.576, 0.8037], ["Sc", 0.487, 0.4718, 0.7106], ["Sc", 0.8731, 0.2573, 0.7577], ["Hf", 0.9615, 0.9659, 0.8695], ["O", 0.9544, 0.5412, 0.851], ["O", 0.6367, 0.1845, 0.7702], ["Hf", 0.1692, 0.4926, 0.6567], ["O", 0.4896, 0.8318, 0.6762], ["N", 0.1062, 0.9975, 0.7648], ["O", 0.2455, 0.2535, 0.7987], ["O", 0.5044, 0.9883, 0.6258], ["O", 0.4489, 0.2678, 0.7359], ["O", 0.682, 0.4837, 0.906], ["Sc", 0.7327, 0.8833, 0.8241], ["Sc", 0.0029, 0.6692, 0.6511], ["Sc", 0.6681, 0.1644, 0.8125], ["N", 0.7266, 0.4817, 0.7966], ["Sc", 0.9326, 0.0139, 0.7743], ["Sc", 0.2823, 0.2319, 0.8816], ["N", 0.9951, 0.3564, 0.6861], ["Sc", 0.5227, 0.6363, 0.7631], ["Sc", 0.5892, 0.5306, 0.8239], ["N", 0.4372, 0.3997, 0.8515], ["O", 0.502, 0.494, 0.6268], ["O", 0.4962, 0.6849, 0.9088], ["O", 0.8392, 0.5087, 0.6769], ["N", 0.8399, 0.1731, 0.9604], ["Sc", 0.7278, 0.1411, 0.8824], ["Sc", 0.533, 0.863, 0.9416], ["O", 0.1765, 0.3394, 0.6267], ["Sc", 0.3621, 0.7959, 0.8145], ["Hf", 0.6617, 0.4828, 0.6539], ["Sc", 0.9993, 0.1743, 0.6994], ["O", 0.8262, 0.6639, 0.6268], ["O", 0.4998, 0.9978, 0.9646], ["Sc", 0.1918, 0.864, 0.7611], ["O", 0.9951, 0.8269, 0.6741], ["N", 0.3203, 0.9817, 0.6784], ["Sc", 0.4702, 0.1365, 0.7013], ["O", 0.3905, 0.3891, 0.912], ["O", 0.1658, 0.8355, 0.6254], ["Sc", 0.9571, 0.5186, 0.8077], ["N", 0.3317, 0.6618, 0.628], ["O", 0.6648, 0.3381, 0.9649], ["N", 0.7762, 0.9876, 0.8673], ["N", 0.1671, 0.6678, 0.6765], ["Sc", 0.154, 0.6678, 0.9452], ["O", 0.0458, 0.2198, 0.745], ["O", 0.5512, 0.9801, 0.9019], ["Sc", 0.5493, 0.8204, 0.876], ["Sc", 0.4944, 0.6608, 0.6541], ["Sc", 0.4966, 0.3097, 0.9369], ["Sc", 0.3535, 0.506, 0.942], ["Sc", 0.8361, 0.8388, 0.6568], ["O", 0.4046, 0.9715, 0.7349], ["Sc", 0.9975, 0.5336, 0.7082], ["O", 0.3143, 0.16, 0.6267], ["O", 0.2943, 0.9268, 0.7996], ["O", 0.6685, 0.833, 0.9646], ["Sc", 0.5697, 0.9695, 0.7599], ["Sc", 0.2481, 0.2455, 0.7554], ["O", 0.164, 0.1671, 0.681], ["Hf", 0.8866, 0.5724, 0.8889], ["O", 0.0183, 0.0095, 0.9639], ["O", 0.6293, 0.6999, 0.8515], ["N", 0.6769, 0.3441, 0.6277], ["O", 0.661, 0.1604, 0.6807], ["Hf", 0.8332, 0.3256, 0.6527], ["N", 0.5883, 0.945, 0.806], ["O", 0.2304, 0.049, 0.8551], ["Sc", 0.3952, 0.0131, 0.8724], ["O", 0.747, 0.7969, 0.784], ["O", 0.16, 0.8422, 0.9636], ["Sc", 0.0121, 0.1666, 0.9404]]}, "definitions": "The barrier for holes is the channel's valence edge less the insulator's, and that for electrons is the insulator's conduction edge less the channel's. By our own rule, the glass's valence edge passes over one filled level for every 20 anions, which in oxides usually puts it 0.2 to 0.7 eV under the highest, and with nitrogen can put it further. Its conduction edge passes over up to as many empty levels that are spread over fewer than ten atoms.", "run_times": ["r²SCAN and HSE06 on the channel's crystal (8 atoms): 8 s on 16 vCPUs (Intel Xeon).", "melt, quench and vibrations of the glass with PET-MAD, 6 runs (108 atoms): 2,408 to 2,634 s each on 4 vCPUs (AMD EPYC).", "r²SCAN relaxation of the glass in the DFT code, 6 runs (108 atoms): 141 to 723 s each on 16 vCPUs (AMD EPYC, Intel Xeon).", "levels of the glass in the DFT code, once with HSE06 and twice with dielectric-dependent PBE0, 6 runs (108 atoms): 315 to 1,422 s each on 16 vCPUs (AMD EPYC, Intel Xeon).", "melt and quench of the insulator on the channel with PET-MAD, 10 runs (286 atoms): 1,500 to 2,604 s each on 16 vCPUs (AMD EPYC).", "r²SCAN relaxation of the stack in the DFT code, 10 runs (382 atoms): 247 to 513 s each on 16 vCPUs (AMD EPYC, Intel Xeon)."]}